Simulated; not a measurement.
{"formula": "Pb2CoTeO6", "space_group": "P-1", "property": "phonon spectrum", "method": {"name": "harmonic phonons by finite displacements in r²SCAN+U", "program": "Our DFT code for the forces and phonopy 4.13 for the interpolation, with our own scripts for the force constants and sums", "known_error": "In our tests of r²SCAN, 11 of 136 crystals with a measured structure had an imaginary mode, and in 7 crystals whose lowest mode was at 20i to 73i cm⁻¹, VASP's lay within 9 cm⁻¹ of it."}, "notes": ["The force constants are from frozen waves at 8 distinct wavevectors, on a superlattice that is at least 11 Å across.", "The LO–TO splitting is from Born charges and ε∞ found by perturbation theory in our DFT code with PBEsol+U, on the crystal as relaxed in PBEsol+U, with a U of 3.32 eV on Co, so the longitudinal modes and the highest frequency are less sure than the rest.", "The zone's boundary is listed only where a wave doubles the cell.", "The dispersion's lines are in the reciprocal axes of the conventional cell, and run from Γ up to the wave that doubles the primitive cell. A point with * is interpolated, which is least sure for the lowest branches, and can make a real mode imaginary. At ζ = 0 the longitudinal modes have their shift for that direction.", "A negative frequency is an imaginary one.", "Wavevectors q are in the reciprocal axes of the conventional cell.", "The vibrations are calculated without spin–orbit coupling, which can shift them with such heavy atoms.", "The remaining notes are on the crystal's structure and ground state.", "In our tests on oxides, the gap in r²SCAN with a U missed measured ones by 0.5 eV on average, and was about as often too wide as too narrow.", "r²SCAN+U can choose the wrong magnetic order, or give one to a crystal that really has none.", "With a U, an order of the d orbitals can distort a crystal far more than it really does."], "caution": "Some of these results are doubtful; see the notes after them.", "values": {"has_imaginary_modes": true, "most_imaginary_frequency_cm-1": -26, "most_imaginary_at": "q = (1/2, 0, 0)", "highest_frequency_cm-1": 706, "optical_frequencies_at_gamma_cm-1": [21, 44, 57, 67, 71, 78, 97, 116, 177, 192, 196, 201, 250, 266, 302, 325, 325, 336, 337, 339, 357, 526, 529, 605, 618, 623, 703], "frequencies_at_zone_boundary_cm-1": {"q = (1/2, 0, 0)": [-26, 45, 53, 58, 63, 64, 77, 86, 110, 143, 180, 183, 189, 204, 215, 238, 268, 275, 325, 333, 341, 356, 431, 440, 566, 580, 583, 586, 695, 705], "q = (1/2, 0, 1/2)": [28, 43, 49, 52, 55, 66, 106, 117, 126, 159, 166, 174, 198, 204, 205, 250, 276, 293, 340, 344, 358, 360, 430, 447, 526, 607, 615, 632, 663, 691], "q = (0, 0, 1/2)": [33, 33, 52, 52, 59, 61, 66, 112, 115, 146, 165, 181, 188, 203, 213, 241, 266, 279, 319, 335, 337, 350, 435, 440, 566, 580, 582, 591, 695, 700], "q = (0, 1/2, 1/2)": [38, 48, 51, 54, 64, 71, 111, 120, 123, 160, 169, 175, 193, 195, 203, 255, 260, 288, 337, 347, 354, 356, 430, 448, 532, 613, 619, 624, 657, 694], "q = (1/2, 1/2, 0)": [44, 49, 54, 55, 63, 73, 114, 122, 122, 161, 166, 180, 194, 196, 196, 245, 274, 281, 342, 345, 348, 355, 430, 448, 530, 610, 622, 624, 658, 695], "q = (0, 1/2, 0)": [46, 46, 52, 53, 61, 63, 84, 97, 114, 151, 176, 183, 192, 205, 216, 256, 259, 279, 328, 332, 338, 364, 426, 430, 571, 582, 582, 587, 693, 703], "q = (1/2, 1/2, 1/2)": [53, 54, 60, 60, 66, 71, 112, 116, 128, 142, 186, 191, 197, 201, 220, 257, 272, 283, 334, 340, 344, 363, 412, 413, 578, 582, 582, 586, 691, 705]}, "dispersion_cm-1": {"(ζ, 0, 0)": {"ζ = 0": [0, 0, 0, 27, 44, 57, 67, 78, 97, 116, 131, 178, 192, 201, 247, 251, 267, 304, 325, 325, 336, 339, 357, 427, 526, 529, 605, 621, 676, 703], "ζ = 1/4*": [-17, 27, 35, 56, 63, 67, 76, 81, 102, 129, 133, 180, 192, 207, 235, 246, 267, 283, 323, 332, 337, 353, 393, 438, 541, 548, 598, 612, 683, 706], "ζ = 1/2": [-26, 45, 53, 58, 63, 64, 77, 86, 110, 143, 180, 183, 189, 204, 215, 238, 268, 275, 325, 333, 341, 356, 431, 440, 566, 580, 583, 586, 695, 705]}, "(0, ζ, 0)": {"ζ = 0": [0, 0, 0, 44, 51, 57, 67, 74, 97, 116, 128, 184, 192, 198, 239, 257, 266, 302, 325, 331, 337, 339, 357, 418, 526, 529, 613, 618, 673, 703], "ζ = 1/12*": [-5, 11, 29, 43, 56, 58, 66, 74, 99, 117, 127, 184, 192, 199, 239, 257, 266, 298, 325, 330, 336, 347, 359, 420, 528, 531, 612, 617, 673, 703], "ζ = 1/4*": [25, 34, 42, 57, 61, 68, 73, 78, 118, 127, 134, 183, 193, 204, 234, 256, 265, 284, 324, 332, 336, 359, 386, 429, 544, 546, 605, 610, 680, 706], "ζ = 1/2": [46, 46, 52, 53, 61, 63, 84, 97, 114, 151, 176, 183, 192, 205, 216, 256, 259, 279, 328, 332, 338, 364, 426, 430, 571, 582, 582, 587, 693, 703]}, "(0, 0, ζ)": {"ζ = 0": [0, 0, 0, 22, 44, 57, 67, 73, 97, 116, 130, 178, 192, 196, 245, 256, 266, 302, 325, 325, 336, 339, 357, 426, 526, 529, 606, 622, 673, 703], "ζ = 1/6*": [-13, 19, 29, 48, 54, 61, 68, 77, 106, 121, 129, 180, 185, 199, 245, 253, 268, 289, 322, 328, 334, 342, 381, 432, 534, 537, 602, 619, 677, 704], "ζ = 1/4*": [-7, 27, 40, 48, 63, 64, 69, 84, 114, 130, 135, 175, 183, 201, 239, 250, 269, 282, 320, 330, 335, 345, 399, 437, 542, 547, 597, 614, 681, 705], "ζ = 1/2": [33, 33, 52, 52, 59, 61, 66, 112, 115, 146, 165, 181, 188, 203, 213, 241, 266, 279, 319, 335, 337, 350, 435, 440, 566, 580, 582, 591, 695, 700]}}, "density_of_states": {"bin_width_cm-1": 40, "percent_of_modes": [3, 17, 6, 8, 9, 6, 8, 2, 12, 2, 5, 1, 0, 3, 5, 5, 1, 5], "percent_imaginary": 0.3}, "mean_frequency_cm-1": null, "zero_point_energy_meV_per_atom": null, "vibrational_entropy_J_per_K_mol_atoms": null, "isochoric_heat_capacity_J_per_K_mol_atoms": null}, "structure": {"cell": {"a": 5.638, "b": 5.659, "c": 5.66, "alpha": 60.42, "beta": 60.98, "gamma": 60.25}, "sites": [["Pb", "2i", 0.2463, 0.2514, 0.2583], ["Co", "1a", 0, 0, 0], ["Te", "1h", 0.5, 0.5, 0.5], ["O", "2i", 0.2222, 0.3011, 0.714], ["O", "2i", 0.2459, 0.7816, 0.6952], ["O", "2i", 0.3157, 0.7347, 0.2068]], "relaxed_in": "r²SCAN+U (U = 2.3 eV on Co)", "starting_structure": "a calculated one from the Materials Project"}, "ground_state": {"method": "r²SCAN+U", "program": "our DFT code", "energy_above_hull_meV_per_atom": 27, "magnetic_order": "antiferromagnetic"}, "notes_on_the_results": {"notes": ["There are imaginary modes at 1 of the 8 wavevectors that were calculated. The lowest calculated mode is 26i cm⁻¹ at q = (1/2, 0, 0). It has 61% of its kinetic energy on Pb and 38% on O, and moves the atoms mostly along b. O moves furthest. So the crystal would distort at 0 K, unless zero-point motion prevents it. Heat can make such a structure stable, which harmonic phonons can't show.", "The optical frequencies at Γ are without the shift of the longitudinal modes, which takes none above the highest.", "The sums over the modes don't count as values, since they need every mode to be real. With every imaginary mode, which is 0.3% of all, taken as a real one of the same size, the sums over the zone give a mean frequency of 283 cm⁻¹, a zero-point energy of 52.6 meV per atom, and at 298 K an entropy of 27.9 and a heat capacity of 20.6 J/(K·mol of atoms). The lowest gap in the spectrum runs from 307 to 319 cm⁻¹.", "The forces are those of its calculated antiferromagnetic order at 0 K.", "Its d or f orbitals are ordered, and how its modes split depends on which of their states the search found.", "The remaining notes are on the crystal's structure and ground state.", "The crystal's relaxation began in space group C2/m with 10 atoms in the primitive cell, and didn't keep that symmetry."]}, "run_times": {"this_property": ["Our DFT code, r²SCAN+U single point, 151 runs (spin-polarised): from 38 s (20 atoms, 96 k-points) to 5.3 min (40 atoms, 48 k-points) on 16 vCPUs, summing to 5.8 h.", "Our DFT code, PBEsol+U single point, 4 runs (20 atoms, spin-polarised): from 10 s (24 k-points, light settings) to 24 s (36 k-points) on 4 vCPUs (Intel Xeon), summing to 63 s.", "Our DFT code, PBEsol+U single point (20 atoms, 150 k-points, spin-polarised): 21 s on 16 vCPUs (Intel Xeon).", "Our DFT code, PBEsol+U search for the lowest filling of the orbitals, 2 runs (20 atoms, 12 k-points, spin-polarised, light settings): 12 s to 2.2 min each on 4 vCPUs (Intel Xeon).", "Our DFT code, PBEsol+U relaxation (20 atoms, 36 k-points, spin-polarised, 8 steps): 28 s on 16 vCPUs (Intel Xeon).", "Our DFT code, PBEsol+U single point with band energies, 3 runs (20 atoms, 150 k-points, spin-polarised): from 30 s (bands at 59 k-points) to 57 s (bands at 147 k-points) on 16 vCPUs (Intel Xeon), summing to 2.0 min.", "Our DFT code, PBEsol+U DFPT permittivity and Born charges with their ground state (20 atoms, 64 k-points, further k-points of its own for the field's response, spin-polarised): 4.8 min on 16 vCPUs (Intel Xeon).", "phonopy, phonon spectrum and thermal properties from given force constants (10 atoms): 5 s on 4 vCPUs (Intel Xeon).", "phonopy, phonon density of states from given force constants (10 atoms): 2 s on 4 vCPUs (Intel Xeon).", "phonopy, phonon dispersion from given force constants (10 atoms): 1 s on 4 vCPUs (Intel Xeon).", "Together these used 96 vCPU-hours."]}}